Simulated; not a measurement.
{"what": "The least recoil energy that knocks H off a surface, as in sputtering and in the ion step of plasma atomic layer etching", "surface": "GaAs(100)-(2×2), ending in As dimers with one H each", "kick": "It's given to the H atom, along the outward normal.", "series": "Other records change the material, its ending, the modifier, its coverage, the kicked atoms or the angle.", "method": "Born–Oppenheimer molecular dynamics in plane-wave PAW DFT, with r²SCAN in VASP, a cutoff of 400 eV and no dipole correction. It has a shifted 2×2 mesh, Gaussian smearing of 0.08 eV, whose free energy it follows, and the PAW files As, Ga_d and H.", "search": "The kicked atoms are given one common velocity, and the rest start still, at 0 K. Velocity Verlet moves them on VASP's forces, with no thermostat and a time step that keeps each move under about 0.1 Å. As bonds stretch, the electrons are solved again from spin-polarised starts, and a lower state is taken. A trial near the threshold then goes back to about where that state became the lower. The energy that it still gains is added to the outward motion of the kicked atoms and their ligands. A trial ends once the leading atom has turned back, or has come clear, with whatever it carries, by 2.5 Å more than the covalent radii's sum and at least 4 Å, or by 0.8 Å less once it's over the whole slab and pulled by under 0.2 eV/Å. One that does neither in 1.6 ps or 700 steps, or that nears the slab's next image, counts as not leaving. One that is clear counts as leaving if it has energy to spare. That is its kinetic energy along the normal, less the binding that remains and the numerical drift of the total energy, of which a hot molecule, or one with atoms that weren't kicked, is charged only its rise's share. The binding comes from the slab and the fragment calculated apart, each neutral and as it stands. Kicks are tried until one that takes it off and one that doesn't lie within 6%. That assumes that a stronger kick never does less, which can fail where the atom runs into others or can take them with it. Where that seemed likely, a weaker kick was tried too.", "limits": "This is one site and one direction, and counts only the first flight. What leaves is taken to be neutral, and the electrons stay in their lowest state that was found. Their total spin is free to change, which a real flight may be too quick for, and would then cost more. There are no vibrations, which would spread the threshold, and no spin–orbit coupling, which would lower it for a heavy open-shell atom. It isn't the ion energy at which sputtering begins, since an ion passes on only part of its energy, and that has to be turned outwards.", "check_against_measurements": "Three thresholds in r²SCAN were checked against electron-beam damage. A threshold's largest part is the energy to free an atom, which was checked by 24 elements' cohesive energies, without zero-point or spin–orbit terms. In r²SCAN those are a mean of 0.36 eV (6%) off, and the differences between elements 0.51 eV (25%), of which 94% have the right sign. The three thresholds meet the marks that were set beforehand, and those differences miss theirs, of 20%. Neither check has a surface of this sort, so it's unchecked.", "slab": "Ga₃₂As₄₀H₈, over 128 Å². The slab was cut from the bulk crystal, with 9 atomic layers and a back of As dimers with one H each, which fills its bands. The lowest 4 layers and their H are held. Its lattice is r²SCAN+rVV10's, from our DFT code. Its free atoms were relaxed in r²SCAN in VASP, to a largest force of 0.03 eV/Å.", "threshold_in_r²SCAN": {"eV": 3.16, "between_eV": [3.076, 3.245], "found": "where the spare energy vanishes, by interpolation", "the_H_leaves_just_above_it_as": "H", "ratio_to_the_frozen_removal_energy": 1.02}, "the_kicked_atoms": {"about": "In r²SCAN, before the kick. Bonds are judged by distance, up to 1.25 times the covalent radii's sum, but none is counted between a compound's cations, and only one for an H on a non-metal. Bader's charges scatter by about 0.1 e between like atoms.", "kicked_mass_Da": 1.0, "depth_of_the_H_under_the_highest_atom_Å": 0.0, "bonds_to_the_rest_Å": {"H–As": [1.51]}, "Bader_charges_e": {"the_kicked_H": -0.2, "mean_of_the_atoms_that_hold_it": {"As": -0.09}}, "the_slab's_gap_on_these_k_points_eV": 1.51}, "frozen_removal_energy": {"about": "The energy to take the kicked atoms far away with every atom frozen, theirs and the slab's, as single points on the r²SCAN structure. The slab and the free atoms are each neutral, and each the lowest that a few starting spins led to. The other methods start from r²SCAN's electronic states, and only rVV10 has long-range dispersion. Nothing relaxes, so it's more than a desorption energy.", "eV": {"r²SCAN": 3.11, "r²SCAN+rVV10": 3.13, "PBEsol": 3.13, "RPBE": 2.91, "HSE06": 3.12}, "the_methods": "agree that it costs energy", "spread_eV": 0.23, "spread_%_of_r²SCAN's": 7.3, "moments_in_r²SCAN_μB": {"free H": 1, "the slab that is left": 1.0}}, "trials_in_r²SCAN": [{"kick_eV": 3.076, "outcome": "H comes clear, but would fall back", "after_fs": 24, "steps_calculated": 26, "highest_rise_Å": 2.04, "kinetic_energy_along_the_normal_eV": 0.03, "binding_that_remains_eV": 0.09, "spare_eV": -0.09, "gained_by_changes_of_spin_state_eV": 0.03, "drift_of_the_total_energy_%_of_the_kick": 0.8}, {"kick_eV": 3.245, "outcome": "H leaves", "after_fs": 18, "steps_calculated": 25, "highest_rise_Å": 2.06, "kinetic_energy_along_the_normal_eV": 0.2, "binding_that_remains_eV": 0.09, "spare_eV": 0.08, "gained_by_changes_of_spin_state_eV": 0.03, "drift_of_the_total_energy_%_of_the_kick": 0.8}, {"kick_eV": 4.66, "outcome": "H leaves", "after_fs": 9, "steps_calculated": 24, "highest_rise_Å": 2.04, "kinetic_energy_along_the_normal_eV": 1.64, "binding_that_remains_eV": 0.09, "spare_eV": 1.52, "gained_by_changes_of_spin_state_eV": 0.04, "drift_of_the_total_energy_%_of_the_kick": 0.6}], "the_slowest_flight_that_left": {"about": "In r²SCAN, after the kick of 3.245 eV. The rise, the kinetic energy and the pull are along the normal, for the centre of mass of the kicked atoms with any ligands that hung on them, less any that have broken away. Their moment is that within the PAW spheres, which hold only part of it.", "columns": ["fs", "rise_Å", "kinetic_energy_eV", "the_cell's_potential_energy_eV", "pull_back_eV_per_Å", "moment_μB"], "rows": [[2.31, 0.53, 2.13, 1.12, 2.87, 0.0], [5.51, 1.05, 0.86, 2.37, 1.53, 0.25], [10.48, 1.56, 0.37, 2.85, 0.56, 0.34], [17.6, 2.06, 0.2, 3.03, 0.18, 0.37]], "hardest_pull_eV_per_Å": 2.87, "at_a_rise_of_Å": 0.53, "as_H_comes_clear": {"angle_from_the_normal_deg": 19, "kinetic_energy_of_its_sideways_motion_eV": 0.02, "kinetic_energy_of_the_slab_eV": 0.02, "largest_move_of_an_atom_of_the_slab_Å": 0.03}}, "least_energy_of_a_particle_that_could_give_the_kick": {"about": "By the kinematics of one elastic head-on collision, from the r²SCAN threshold. They hold only for one direct hit from behind the atom, as by an electron that has crossed a thin foil, and aren't thresholds for a plasma's ions.", "an_ion_eV": {"He": 4.92, "Ne": 17.5, "Ar": 33.0, "Kr": 67.4, "Xe": 105.0}, "an_electron_keV": 1.45}, "tests_of_the_method": {"The frozen removal energy in r²SCAN on a Γ-centred 3×3 mesh": {"eV": 3.11, "difference_eV": 0.0, "difference_%": 0.0}}, "structure": {"about": "In Å, with atoms counted from 0.", "cell": [[11.295, 0.0, 0.0], [0.0, 11.295, 0.0], [0.0, 0.0, 27.7]], "symbols": ["As", "As", "As", "As", "As", "As", "As", "As", "Ga", "Ga", "Ga", "Ga", "Ga", "Ga", "Ga", "Ga", "As", "As", "As", "As", "As", "As", "As", "As", "Ga", "Ga", "Ga", "Ga", "Ga", "Ga", "Ga", "Ga", "As", "As", "As", "As", "As", "As", "As", "As", "Ga", "Ga", "Ga", "Ga", "Ga", "Ga", "Ga", "Ga", "As", "As", "As", "As", "As", "As", "As", "As", "Ga", "Ga", "Ga", "Ga", "Ga", "Ga", "Ga", "Ga", "As", "As", "As", "As", "As", "As", "As", "As", "H", "H", "H", "H", "H", "H", "H", "H"], "positions": [[10.474, 4.824, 3.444], [0.935, 6.565, 3.049], [9.293, 9.295, 3.444], [1.889, 1.906, 3.049], [3.645, 3.647, 3.444], [7.536, 7.554, 3.049], [4.826, 10.472, 3.444], [6.582, 0.918, 3.049], [8.466, 5.85, 4.573], [0.005, 8.269, 4.573], [8.272, 11.289, 4.589], [0.199, 2.83, 4.589], [2.625, 5.642, 4.589], [5.846, 8.477, 4.589], [2.819, 0.202, 4.573], [5.653, 2.621, 4.573], [1.412, 4.236, 6.158], [4.236, 7.06, 5.899], [1.412, 9.883, 5.864], [4.236, 1.412, 6.125], [7.06, 4.236, 5.864], [9.883, 7.06, 6.125], [7.06, 9.883, 6.158], [9.883, 1.412, 5.899], [0.0, 5.648, 7.434], [2.824, 8.471, 7.434], [0.0, 0.0, 7.434], [2.824, 2.824, 7.434], [5.648, 5.648, 7.434], [8.471, 8.471, 7.434], [5.648, 0.0, 7.434], [8.471, 2.824, 7.434], [4.279, 4.2, 8.861], [7.091, 7.02, 8.874], [4.193, 9.919, 8.861], [7.028, 1.452, 8.873], [9.839, 4.272, 8.86], [1.38, 7.1, 8.874], [9.926, 9.848, 8.861], [1.444, 1.372, 8.874], [2.841, 5.647, 10.176], [5.63, 8.472, 10.176], [2.822, 11.28, 10.417], [5.65, 2.839, 10.417], [8.469, 5.633, 10.418], [0.002, 8.487, 10.417], [8.488, -0.001, 10.176], [11.276, 2.825, 10.175], [7.059, 4.237, 11.938], [9.882, 7.061, 11.915], [7.057, 9.884, 11.522], [9.881, 1.414, 11.545], [1.409, 4.238, 11.52], [4.234, 7.061, 11.545], [1.412, 9.885, 11.937], [4.234, 1.413, 11.915], [5.626, 5.877, 13.163], [8.244, 8.498, 13.149], [5.871, 11.271, 13.151], [8.491, 2.595, 13.162], [0.224, 5.623, 13.15], [2.844, 8.244, 13.163], [11.274, 0.23, 13.163], [2.595, 2.851, 13.147], [10.475, 3.647, 14.302], [1.896, 6.567, 14.705], [9.29, 10.473, 14.3], [0.926, 1.908, 14.705], [3.642, 4.825, 14.3], [6.573, 7.555, 14.705], [4.829, 9.294, 14.302], [7.545, 0.919, 14.706], [10.189, 4.482, 2.0], [9.578, 9.637, 2.0], [3.93, 3.989, 2.0], [4.541, 10.13, 2.0], [10.166, 3.995, 15.744], [9.6, 10.124, 15.741], [3.951, 4.476, 15.74], [4.52, 9.642, 15.743]], "held_atoms": [0, 1, 2, 3, 4, 5, 6, 7, 8, 9, 10, 11, 12, 13, 14, 15, 16, 17, 18, 19, 20, 21, 22, 23, 24, 25, 26, 27, 28, 29, 30, 31, 72, 73, 74, 75], "kicked_atoms": [76], "direction_of_the_kick": [0, 0, 1], "moves_of_over_0.2_Å_by_the_end_of_the_trial_at_3.245_eV": {"H 76": [0.21, -0.25, 2.06]}}, "run_times": ["r²SCAN relaxation in VASP (80 atoms): 941 s on 32 vCPUs (Intel Xeon).", "single point in VASP (r²SCAN), 7 runs (79 to 80 atoms): 296 to 1,540 s each on 32 vCPUs (AMD EPYC, Intel Xeon).", "single points of a free atom or molecule in VASP, in several spin states (r²SCAN) (1 atoms): 19 s on 16 vCPUs (Intel Xeon).", "a leg of a r²SCAN trajectory in VASP, 4 runs (80 atoms): 1,650 to 4,640 s each on 32 vCPUs (AMD EPYC, Intel Xeon).", "single points in VASP (r²SCAN, r²SCAN+rVV10, PBEsol, RPBE), 2 runs (79 to 80 atoms): 468 to 859 s each on 32 vCPUs (AMD EPYC, Intel Xeon).", "single points of a free atom or molecule in VASP, in several spin states (r²SCAN, r²SCAN+rVV10, PBEsol, RPBE) (1 atoms): 44 s on 16 vCPUs (Intel Xeon).", "r²SCAN single point in VASP, with Bader's charges by critic2 (80 atoms): 255 s on 32 vCPUs (AMD EPYC).", "single points in VASP (r²SCAN, HSE06), 2 runs (79 to 80 atoms): 4,160 to 8,091 s each on 32 vCPUs (AMD EPYC, Intel Xeon).", "single points of a free atom or molecule in VASP, in several spin states (r²SCAN, HSE06) (1 atoms): 64 s on 16 vCPUs (AMD EPYC)."]}